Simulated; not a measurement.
{"formula": "HgInSeCl", "space_group": "P3m1", "property": "electric field gradients and quadrupole couplings", "method": {"name": "r²SCAN+rVV10", "program": "dft", "known_error": "These runs use's own PAW data, which differ from the ground state's."}, "notes": ["The gradients are for atoms at rest. Vzz is the tensor's principal value of largest size. A coupling is the size of eQVzz/h, for the isotope's tabulated quadrupole moment Q (Stone, IAEA, INDC(NDS)-0833, 2021).", "Spin–orbit coupling is left out, which can move the gradients at and beside Hg and In. In our tests it moved some heavy elements' by next to nothing, and Bi's in Bi₂Se₃ by over half.", "We haven't compared a gradient at Hg with measurement, so the known error doesn't cover it.", "The remaining notes are on the crystal's structure and ground state.", "Without spin–orbit coupling, a narrow gap in r²SCAN+rVV10 of a compound of Sb, Te, Hg or Tl can be too wide as well as too narrow."], "values": {"sites": {"Hg": {"Vzz_1e21_V_per_m2": -0.98, "asymmetry": 0.0, "Vzz_axis": "along c", "isotope": "201Hg", "quadrupole_coupling_size_MHz": 9.14, "highest_NQR_line_MHz": 4.57}, "In": {"Vzz_1e21_V_per_m2": -7.82, "asymmetry": 0.0, "isotope": "115In", "quadrupole_coupling_size_MHz": 146, "highest_NQR_line_MHz": 24.3}, "Se": {"Vzz_1e21_V_per_m2": -7.76, "asymmetry": 0.0}, "Cl": {"Vzz_1e21_V_per_m2": 19.6, "asymmetry": 0.0, "isotope": "35Cl", "quadrupole_coupling_size_MHz": 38.8, "highest_NQR_line_MHz": 19.4}}}, "structure": {"cell": {"a": 4.017, "c": 9.036}, "sites": [["Hg", "1a", 0, 0, 0], ["In", "1b", "1/3", "2/3", 0.4486], ["Se", "1c", "2/3", "1/3", 0.3152], ["Cl", "1b", "1/3", "2/3", 0.707]], "relaxed_in": "r²SCAN+rVV10", "starting_structure": "a calculated one from the Alexandria database"}, "ground_state": {"method": "r²SCAN+rVV10", "program": "dft", "energy_above_hull_meV_per_atom": 139, "magnetic_order": "none"}, "notes_on_the_results": {"notes": ["The remaining notes are on the crystal's structure and ground state.", "The crystal's relaxation began in space group Cm with 4 atoms in the primitive cell, and ended within 0.03 Å of the higher symmetry of space group P3m1."]}, "run_times": {"this_property": ["r²SCAN+rVV10 single point with electric field gradients (4 atoms, 288 k-points): 19 s on 4 vCPUs (Intel Xeon)."]}}